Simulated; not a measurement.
{"series": "XPS lines: Interstitial O, in a stack of amorphous Al₂O₃ between TaN(001) electrodes with 4.8 more O per nm², by its depth", "what_changes": "its depth. The atom with the hole differs too, as each member says", "about": "These values are gathered from the members' own records, and the series may have further members that aren't given here. A pair of members is compared in the methods that have both. The methods disagree on it if two put it in opposite orders, each by more than any stated margin, and it's otherwise too close to tell if one is within that margin. Signs are counted likewise. A percentage is null where the mean size is within the margin. Agreement between methods doesn't show that they're right.", "quantities": [{"quantity": "the added atom's O 1s binding energy from the Fermi level, in eV", "methods_and_checks": ["XPS binding energies by ΔSCF in VASP 6.6.1, with plane waves to 420 eV and PAW potentials, in the meta-GGA r²SCAN, the meta-GGA LAK and the GGA PBEsol, each self-consistent. A binding energy is the total energy with one core electron taken from one atom, less the ground state's, with the atoms held. The valence electrons relax about the hole. The hole is spherical and has no spin, and the other core electrons are frozen, so there are no multiplets, spin–orbit splittings, satellites or widths. The structures were relaxed beforehand in our DFT code's r²SCAN. The runs have the one k-point (¼, ¼, 0), 0.2 eV of Gaussian smearing and no spin. The electron goes to the Fermi level, so the cell stays neutral. The hole's periodic images are removed by this study's own model of a Gaussian charge between grounded plates, with the oxide's calculated optical permittivity. The metal's electrons screen the hole, partly on its own atom, whose gain is counted in the bands within about 1 eV of the Fermi level. Holes are made only in the metal and within about 5.5 Å of it, since in so small a cell a further one and its images can pull the oxide's conduction band down to the Fermi level. The defect has the lowest form that a search found near its site, from starts that were built by rule or proposed by learned potentials. It's named as it was built, and its bonds show what it became. Only a few of the added and near atoms have a hole. Most near ones were picked for a bond to an added atom or for the largest change of their potential in our DFT code, so they aren't typical. The Fermi level sets its charge. Its own images are removed by that model too, with the static permittivity and a charge that is fitted to the far atoms' levels. Each binding energy is calculated as a difference from the same line in a gas, and put on an absolute scale by the measured O 1s at 539.9 eV in H₂O (as given in Huang, J. Chem. Theory Comput., 20, 7990, 2024). A shift uses no measured value. Against measurements, this study's HSE06 values (r²SCAN's at metals) were off on average by 0.32 eV (28.4%) in 55 shifts of atoms at interfaces or defects (with the right sign in 50 of the 51 of 0.3 eV or more), 0.33 eV (12.1%) in 16 shifts between layers (with the right sign in 16 of the 16 of 0.3 eV or more) and 0.42 eV (42% of a typical shift of 1 eV) in 38 lines counted from another element's or from a metal's Fermi level. Our marks are 25% with nine right signs in ten for each of the first two groups, and 0.5 eV for the third. By those, the first misses. Without GeO₂'s values, whose miss led us to change Ge's PAW file, the first group was 0.29 eV (26.6%) off, and the first misses. 49 more measured values have no calculated one. A measured peak's assignment to a bonding is itself often inferred, and some were measured on another shell, as Ga's and Ge's 3d. Of the shifts in the first two groups, O's 12 were 0.50 eV (32.1%) off. As a test of the frozen core, HSE06's shifts between gas molecules were set against all-electron ΔSCF in PySCF: O 1s was, on average over 15 shifts, 0.02 eV (1%) off. Each value is one atom's, in one small model, and atoms of one bonding differ by a few tenths of an eV in a glass. The core is frozen but for the hole."], "members": [{"member": "interstitial O, 3.3 Å into the electrode from the electrode's outer plane at interface 1: O328, added, with bonds to four Ta", "note": "With the defect, 4 bonds beyond the defect's own atoms have formed or broken, so the changes include a rearrangement of the stack.", "r²SCAN": 531.26, "LAK": 531.15, "PBEsol": 531.53}, {"member": "interstitial O, 2.0 Å into the amorphous Al₂O₃ from the electrode's outer plane at interface 2: O328, added, with bonds to one Al and one Ta", "note": "With the defect, O193 lies 2.6 Å from its own site in the clean stack; the added O328 has taken the site of O193; 6 bonds beyond the defect's own atoms have formed or broken, so the changes include a rearrangement of the stack.", "r²SCAN": 530.41, "LAK": 530.45, "PBEsol": 530.55}], "agreement": {"margin": 0.1, "all methods": {"on_each_member's_sign": {"agree": 2, "disagree": 0}, "on_each_pair's_order": {"agree": 1, "disagree": 0}}, "LAK against r²SCAN": {"on_each_member's_sign": {"agree": 2, "disagree": 0}, "on_each_pair's_order": {"agree": 1, "disagree": 0}, "mean_difference": -0.035, "mean_absolute_difference_as_percent_of_the_mean_size": 0.0, "mean_absolute_difference_in_changes_between_members_as_percent_of_their_mean_size": 17.6}, "PBEsol against r²SCAN": {"on_each_member's_sign": {"agree": 2, "disagree": 0}, "on_each_pair's_order": {"agree": 1, "disagree": 0}, "mean_difference": 0.205, "mean_absolute_difference_as_percent_of_the_mean_size": 0.0, "mean_absolute_difference_in_changes_between_members_as_percent_of_their_mean_size": 15.3}}}, {"quantity": "the change that the defect makes in an atom's Ta 4f binding energy, in eV", "methods_and_checks": ["XPS binding energies by ΔSCF in VASP 6.6.1, with plane waves to 420 eV and PAW potentials, in the meta-GGA r²SCAN, the meta-GGA LAK and the GGA PBEsol, each self-consistent. A binding energy is the total energy with one core electron taken from one atom, less the ground state's, with the atoms held. The valence electrons relax about the hole. The hole is spherical and has no spin, and the other core electrons are frozen, so there are no multiplets, spin–orbit splittings, satellites or widths. The structures were relaxed beforehand in our DFT code's r²SCAN. The runs have the one k-point (¼, ¼, 0), 0.2 eV of Gaussian smearing and no spin. The electron goes to the Fermi level, so the cell stays neutral. The hole's periodic images are removed by this study's own model of a Gaussian charge between grounded plates, with the oxide's calculated optical permittivity. The metal's electrons screen the hole, partly on its own atom, whose gain is counted in the bands within about 1 eV of the Fermi level. Holes are made only in the metal and within about 5.5 Å of it, since in so small a cell a further one and its images can pull the oxide's conduction band down to the Fermi level. The defect has the lowest form that a search found near its site, from starts that were built by rule or proposed by learned potentials. It's named as it was built, and its bonds show what it became. Only a few of the added and near atoms have a hole. Most near ones were picked for a bond to an added atom or for the largest change of their potential in our DFT code, so they aren't typical. The Fermi level sets its charge. Its own images are removed by that model too, with the static permittivity and a charge that is fitted to the far atoms' levels. Each binding energy is calculated as a difference from the same line in a gas. A shift uses no measured value. Against measurements, this study's HSE06 values (r²SCAN's at metals) were off on average by 0.32 eV (28.4%) in 55 shifts of atoms at interfaces or defects (with the right sign in 50 of the 51 of 0.3 eV or more), 0.33 eV (12.1%) in 16 shifts between layers (with the right sign in 16 of the 16 of 0.3 eV or more) and 0.42 eV (42% of a typical shift of 1 eV) in 38 lines counted from another element's or from a metal's Fermi level. Our marks are 25% with nine right signs in ten for each of the first two groups, and 0.5 eV for the third. By those, the first misses. Without GeO₂'s values, whose miss led us to change Ge's PAW file, the first group was 0.29 eV (26.6%) off, and the first misses. 49 more measured values have no calculated one. A measured peak's assignment to a bonding is itself often inferred, and some were measured on another shell, as Ga's and Ge's 3d. As a test of the frozen core, HSE06's shifts between gas molecules were set against all-electron ΔSCF in PySCF: Ta 4f was, in one shift, 0.02 eV (1%) too small. Each value is one atom's, in one small model, and atoms of one bonding differ by a few tenths of an eV in a glass. The core is frozen but for the hole."], "members": [{"member": "interstitial O, 3.3 Å into the electrode from the electrode's outer plane at interface 1: Ta58, bonded to the added O, with bonds to five N and one O", "note": "With the defect, 4 bonds beyond the defect's own atoms have formed or broken, so the changes include a rearrangement of the stack.", "r²SCAN": 0.08, "LAK": 0.09, "PBEsol": 0.06}, {"member": "interstitial O, 2.0 Å into the amorphous Al₂O₃ from the electrode's outer plane at interface 2: Ta21, bonded to the added O, with bonds to five N and one O", "note": "With the defect, O193 lies 2.6 Å from its own site in the clean stack; the added O328 has taken the site of O193; 6 bonds beyond the defect's own atoms have formed or broken, so the changes include a rearrangement of the stack.", "r²SCAN": -0.08, "LAK": -0.09, "PBEsol": -0.07}], "agreement": {"margin": 0.1, "all methods": {"on_each_member's_sign": {"agree": 0, "disagree": 0, "too_close_to_tell": 2}, "on_each_pair's_order": {"agree": 1, "disagree": 0}}, "LAK against r²SCAN": {"on_each_member's_sign": {"agree": 0, "disagree": 0, "too_close_to_tell": 2}, "on_each_pair's_order": {"agree": 1, "disagree": 0}, "mean_difference": 0.0, "mean_absolute_difference_as_percent_of_the_mean_size": null, "mean_absolute_difference_in_changes_between_members_as_percent_of_their_mean_size": 12.5}, "PBEsol against r²SCAN": {"on_each_member's_sign": {"agree": 0, "disagree": 0, "too_close_to_tell": 2}, "on_each_pair's_order": {"agree": 1, "disagree": 0}, "mean_difference": -0.005, "mean_absolute_difference_as_percent_of_the_mean_size": null, "mean_absolute_difference_in_changes_between_members_as_percent_of_their_mean_size": 18.8}}}]}